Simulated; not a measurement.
{"step": "CF3* → CF2* + F*", "face": "Mo(110)", "about": "Part of a network of reactions for the thermal atomic layer deposition of Mo on itself. The slab was cut from the crystal at rev-vdW-DF2's lattice (a = 3.149 Å), and is 6.7 Å thick, with its lowest 50% of atoms held. In rev-vdW-DF2's tests of this slab with Cl, CO and an adatom, a finer k-mesh than the energies' moved an energy of adsorption by up to 0.03 eV (1.5%), a wider cell (where the site was the same) by 0.02 eV (0.8%), and more held layers by 0.02 eV (0.9%), where the percentages are of those energies' mean size. ", "method": "Plane-wave PAW DFT in our DFT code. rev-vdW-DF2 made the structures and vibrations, from starts that learned potentials proposed, and r²SCAN+rVV10, optB88-vdW and RPBE are single points on those structures. optB88-vdW is close kin to rev-vdW-DF2, so their agreement shows little, and RPBE has no dispersion, so it binds large fragments too weakly. A star marks what is adsorbed. Each fragment is alone in its cell on a clean face, where a film that grows is crowded and rough. Energies are electronic, with no zero-point energy unless they say so. The slab is Mo64, with its lowest 32 atoms held, in a cell of 1.12 nm² by 22.5 Å, with a dipole correction. Its k-mesh is 2×2 shifted for structures and 3×3 for energies, which are extrapolated from a Gaussian smearing of 0.2 eV. Each energy had a search for lower electronic states. rev-vdW-DF2's also tested for a magnet, and the other methods have spin only where it found one. Wavenumbers are with the slab held still, so by the reduced mass the stretch of a bond to one of its atoms is too low, by up to about half where that atom is much the lighter. Reactants and products are each at their lowest found, and apart, from runs that aren't among those timed here. Atoms count as bonded within 1.22 times the sum of their covalent radii plus 0.1 Å, and hollows of different stacking aren't told apart.", "search": "The learned potential PET-MAD began 18 scans and 40 guesses with the bonds half made, and refined the lowest, which it also tried at 24 other places. Another learned potential climbed from 32 copies of the lowest tops. DFT tried 3 of the lowest paths, and a lower one may exist. Moves between sites and conformers are taken to be faster than the step. One calculator jumped between all these structures, which is the likely cause of any warning on its trajectory's energy.", "known_errors": ["Against 15 barriers of small molecules on Ru, Rh, Ir and NiAl, derived from measurements (three are those of functionals that match molecular beams, one of them RPBE), the mean absolute error was 0.41 eV (46% of the mean size) in rev-vdW-DF2, 0.50 (55%) in r²SCAN+rVV10, 0.35 (39%) in optB88-vdW and 0.16 (18%) in RPBE. On average rev-vdW-DF2 put the 7 from the gas 0.56 eV (77%) too low, the 5 splittings on the surface 0.29 eV (31%) too low and the 3 recombinations 0.28 eV (22%) too high. In rev-vdW-DF2, 29 differences between them of over 0.2 eV (0.87 on average) were 58% off, and 86% had the right sign. So rev-vdW-DF2 missed our pass mark (0.2 eV and 25%, with differences under 50% off and 85% right in sign). RPBE met it. Trends between faces are barely tested. No measured case had a halogen, a precursor or a large ligand, or was on Mo or a silicide.", "A random 162 steps were searched again on PET-MAD alone, about three times as hard and from another seed. In rev-vdW-DF2 its top was over 0.1 eV lower (about 14% of a typical barrier) in 24, and that much higher in 11. Only 10 of the lower ones were converged saddles that lead to the products, and those were at most 0.5 eV lower.", "As a test of the program alone, VASP made r²SCAN+rVV10 single points on the same structures for 1099 steps of smaller fragments without spin. Its barriers differed from our DFT code's by a mean 0.004 eV (0.6% of their mean size), and by at most 0.03."], "outcome": "The top is a saddle that was converged on DFT's forces, with a negative curvature along its mode. DFT relaxations from its two sides gave the structures before and after it. Those could stop at 0.05 eV/Å, so either may be a shelf and no true minimum.", "top_above_the_reactants_eV": {"rev-vdW-DF2": 0.09, "r²SCAN+rVV10": 0.14, "optB88-vdW": 0.07, "RPBE": 0.08, "range": "0.07 eV, of values near zero (0.07 eV without RPBE)"}, "reaction_energy_eV": {"rev-vdW-DF2": -1.0, "r²SCAN+rVV10": -1.08, "optB88-vdW": -1.02, "RPBE": -0.84, "range": "0.24 eV, 24% of their mean size (0.08 eV without RPBE)", "signs": "agree"}, "rates": {"about": "By transition-state theory, at kT/h over the highest in free energy of the top and the two sides, with no tunnelling, diffusion or count of equivalent paths. Where two fragments meet, a constant is per site, and is to be multiplied by both coverages. The adsorbate's atoms vibrate harmonically on a rigid slab, with imaginary modes and those under 50 cm⁻¹ raised to that, which understates the entropy of what is loosely bound.", "°C": [200, 300, 400], "forward": {"rev-vdW-DF2_zero_point_change_to_the_top_eV": -0.03, "rev-vdW-DF2_prefactor_over_the_top_at_300_°C_per_s": "1.1e+13", "log10_rate_constant_per_s": {"rev-vdW-DF2": [12.3, 12.5, 12.6], "r²SCAN+rVV10": [11.9, 12.1, 12.3], "optB88-vdW": [12.5, 12.7, 12.8], "RPBE": [12.5, 12.6, 12.7], "range": [0.6, 0.6, 0.5], "range_without_RPBE": [0.6, 0.6, 0.5]}}, "backward": {"rev-vdW-DF2_zero_point_change_to_the_top_eV": 0.04, "rev-vdW-DF2_prefactor_over_the_top_at_300_°C_per_s": "3.4e+12", "log10_rate_constant_per_s": {"rev-vdW-DF2": [0.5, 2.6, 4.1], "r²SCAN+rVV10": [-0.8, 1.5, 3.2], "optB88-vdW": [0.5, 2.6, 4.0], "RPBE": [2.4, 4.1, 5.4], "range": [3.2, 2.6, 2.2], "range_without_RPBE": [1.3, 1.1, 0.9]}}}, "in_rev-vdW-DF2": {"apart": {"CF3*": "F to 1 Mo (×2); C to 1 Mo", "F*": "F to 3 Mo", "CF2*": "F to 1 Mo (×2); C to 3 Mo"}, "along_the_path": {"before": {"eV_against_the_top_on_the_structures_mesh": -0.09, "parting_C2–F3_Å": 1.45, "bonded": "F to 1 Mo (×2); C to 1 Mo"}, "top": {"eV_against_the_top_on_the_structures_mesh": 0.0, "parting_C2–F3_Å": 1.76, "bonded": "C to 1 Mo; F to 1 Mo"}, "after": {"eV_against_the_top_on_the_structures_mesh": -3.62, "parting_C2–F3_Å": 3.72, "bonded": "F to 3 Mo (×2); C to 4 Mo"}}, "at_the_top": {"bonds_to_the_slab_Å": {"C2–Mo(s)": [2.19], "F3–Mo(s)": [2.13]}, "own_bonds_Å": {"F1–C2": 1.38, "C2–F3": 1.76, "C2–F4": 1.32}, "bader_charge_e": -0.78, "bader_charges_e": {"F1": -0.65, "C2": 1.12, "F3": -0.61, "F4": -0.64}, "work_function_eV": {"clean": 4.84, "with_it": 4.97}, "d_band_centre_of_the_bonded_atoms_when_clean_eV": -0.21, "largest_move_of_a_slab_atom_Å": 0.11, "wavenumbers_cm-1": "302i 49 85 104 182 210 306 353 517 620 913 1115", "structure_Å": "F1 0.00 0.00 2.49; C2 -1.29 -0.27 2.09; F3 -1.14 -2.02 2.18; F4 -2.04 -0.10 3.16; Mo(s) -1.98 0.22 0.07; Mo(s) -1.02 -2.42 0.09"}}, "notes": ["Past the top further bonds part, to give CF* + 2 F*, so the path doesn't end at the equation's products, and any backward rate follows only from detailed balance."], "run_times": ["a search for a fragment's poses with the learned potential PET-MAD (68 atoms): 561 s on 16 vCPUs (AMD EPYC).", "a search for a step's saddles with the learned potential PET-MAD (68 atoms): 564 s on 16 vCPUs (AMD EPYC).", "rev-vdW-DF2 search for a saddle and its ends in our DFT code, with the learned potential PET-MAD choosing the steps, 2 runs (68 atoms): 777 to 882 s each on 16 vCPUs (AMD EPYC).", "rev-vdW-DF2 relaxation of a slab in our DFT code (64 atoms): 29 s on 16 vCPUs (AMD EPYC).", "rev-vdW-DF2 single point on a slab in our DFT code, with a search for lower electronic states, 3 runs (64 to 68 atoms): 19 to 356 s each on 16 vCPUs (AMD EPYC).", "r²SCAN+rVV10 single point on a slab in our DFT code, with a search for lower electronic states, 2 runs (64 to 68 atoms): 123 to 154 s each on 16 vCPUs (AMD EPYC).", "optB88-vdW single point on a slab in our DFT code, with a search for lower electronic states, 2 runs (64 to 68 atoms): 37 to 82 s each on 16 vCPUs (AMD EPYC).", "RPBE single point on a slab in our DFT code, with a search for lower electronic states, 2 runs (64 to 68 atoms): 32 to 73 s each on 16 vCPUs (AMD EPYC, Intel Xeon).", "searches for saddles and their ends with a learned potential, and not DFT (68 atoms): 13 s on one shared H100.", "rev-vdW-DF2 force constants of an adsorbate by finite differences in our DFT code (68 atoms): 370 s on 16 vCPUs (AMD EPYC)."]}